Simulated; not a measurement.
{"formula": "ScZnGaSn", "space_group": "Pmmm", "property": "relaxed structure and formation energy", "method": {"name": "r²SCAN", "program": "dft", "known_error": "On alloys and other crystals with few anions or none in our tests, it missed measured formation enthalpies by 0.05 eV per atom and volumes by 1.5% on average. Its competing phases and elements may have used any of our builds. Put on one zero, their energies agreed within 0.13 meV per atom in nine of ten, but about one magnetic run in fifty ended in another state."}, "notes": ["A learned potential took the relaxation's first steps, and DFT finished it. No distortion of lower symmetry was looked for, except any that an order of spins or orbitals brings, so the crystal may be unstable against one.", "The values with spin–orbit coupling rest on a further run, with no atom moved. All the others leave it out.", "The hull is built from a list of measured and predicted phases of these elements, in the same method. Most of those were relaxed by a learned potential and then loosely by DFT, which in a few left the potential's cell as it was.", "In our tests the cohesive energies of 22 transition metals missed by 0.4 eV per atom on average, and a compound carries its elements' errors in proportion.", "The states at the Fermi level are averaged over about 0.1 eV.", "Our list of phases has no other structure of this formula, so none was compared.", "r²SCAN puts grey tin, the reference for Sn, about 0.1 eV per atom too far below white tin, the metal (against the real difference in Mehl et al., arXiv:2010.07168). So a metal's formation energy can be about 0.1 eV too high for each Sn atom, as our fit to measured intermetallics also finds, with a wide scatter. That changes its energy above the hull only where elemental Sn is a competing phase."], "values": {"formation_energy_eV_per_atom": -0.386, "energy_above_hull_meV_per_atom": 76, "cohesive_energy_eV_per_atom": 3.29, "band_gap_eV": 0.0, "states_at_fermi_level_per_eV_per_atom": 0.42, "unenhanced_sommerfeld_coefficient_mJ_per_K2_per_mol_of_atoms": 0.99, "density_g_per_cm3": 6.62, "volume_Å3_per_atom": 18.73, "magnetic_order": "none", "formation_energy_with_spin_orbit_eV_per_atom": -0.386, "band_gap_with_spin_orbit_eV": 0.0, "states_at_fermi_level_with_spin_orbit_per_eV_per_atom": 0.41, "dimensions_of_bonding": 3, "is_polar": false, "nearest_neighbours_Å": {"Sc–Ga": 2.94, "Zn–Sn": 2.94}, "neighbours": {"Sc": "4 Ga at 2.94 Å, 4 Sn at 3.00 Å and 4 Zn at 3.01 Å [cuboctahedron]", "Zn": "4 Sn at 2.94 Å, 4 Ga at 3.00 Å and 4 Sc at 3.01 Å [cuboctahedron]", "Ga": "4 Sc at 2.94 Å, 4 Zn at 3.00 Å and 4 Sn at 3.01 Å [cuboctahedron]", "Sn": "4 Zn at 2.94 Å, 4 Sc at 3.00 Å and 4 Ga at 3.01 Å [cuboctahedron]"}, "lowest_mixture_of_other_formulas": [{"formula": "ScZnGa", "space_group": "P6_3mc", "share_of_atoms": 0.75, "formation_energy_eV_per_atom": -0.617, "structure_is_from": "our own calculations"}, {"formula": "Sn", "share_of_atoms": 0.25}], "energy_above_that_mixture_meV_per_atom": 76}, "structure": {"cell": {"a": 4.138, "b": 4.179, "c": 4.331}, "sites": [["Sc", "1a", 0, 0, 0], ["Zn", "1g", 0, 0.5, 0.5], ["Ga", "1f", 0.5, 0.5, 0], ["Sn", "1d", 0.5, 0, 0.5]], "relaxed_in": "r²SCAN", "before_relaxation": {"source": "a calculated one from the Alexandria database", "space_group": "Pmmm", "cell": {"a": 4.142, "b": 4.247, "c": 4.381}, "sites": [["Sc", "1a", 0, 0, 0], ["Zn", "1g", 0, 0.5, 0.5], ["Ga", "1f", 0.5, 0.5, 0], ["Sn", "1d", 0.5, 0, 0.5]]}}, "notes_on_the_results": {"notes": ["The formation energy is relative to hcp Sc (ferromagnetic in r²SCAN, unlike the real metal; the moments lower that metal by about 40 meV per Sc atom), hcp Zn, α-Ga and grey Sn.", "No lower state came from starting with parallel or opposed spins."]}, "run_times": {"relaxation_and_ground_state": ["The learned potential PET-MAD, first guess at the structure, which DFT may not use (4 atoms): 15 s on 4 vCPUs (AMD EPYC).", "r²SCAN single point, 10 runs: from 4 s (4 atoms, 432 k-points, light settings) to 10 s (8 atoms, 216 k-points, spin-polarised, light settings) on 4 vCPUs (Intel Xeon), summing to 77 s.", "r²SCAN relaxation (4 atoms, 490 k-points, 6 steps): 11 s on 4 vCPUs (Intel Xeon).", "r²SCAN relaxation (4 atoms, 2,904 k-points, 5 steps): 34 s on 16 vCPUs (Intel Xeon).", "r²SCAN single point with band energies (4 atoms, 588 k-points, bands at 462 k-points): 10 s on 4 vCPUs (Intel Xeon).", "r²SCAN single point with density of states (4 atoms, 2,000 k-points): 14 s on 4 vCPUs (Intel Xeon).", "r²SCAN+SOC single point with density of states (4 atoms, 2,000 k-points): 45 s on 16 vCPUs (Intel Xeon).", "Together these used 30 vCPU-minutes."]}}